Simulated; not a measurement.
{"formula": "MgMnRu2C", "space_group": "P4/mmm", "property": "magnetic moments under pressure", "method": {"name": "r²SCAN, from cells of slightly less and more volume with the shape and atoms relaxed, at 0 K", "program": "dft", "known_error": "In our tests of r²SCAN on three strongly magnetic metals, the net moment's fall with pressure was within 12% of the measured one in two of them, but three times too small in YFe₂, and in 29 crystals whose d ln m/d ln V was 1 or more, another meta-GGA found no magnetic order in half, and typically differed by a factor of two in the rest."}, "notes": ["The remaining notes are on the crystal's structure and ground state.", "r²SCAN can give a metal moments that are too large, or that the real one lacks, and can choose the wrong order."], "caution": "The crystal's structure or ground state is in some doubt; see the notes after the results.", "values": {"log_moment_slope_with_log_volume": 1.29, "hydrostatic_bulk_modulus_GPa": 182}, "structure": {"cell": {"a": 4.071, "c": 3.914}, "sites": [["Mg", "1a", 0, 0, 0], ["Mn", "1c", 0.5, 0.5, 0], ["Ru", "2e", 0, 0.5, 0.5], ["C", "1d", 0.5, 0.5, 0.5]], "relaxed_in": "r²SCAN", "starting_structure": "a calculated one from the Alexandria database"}, "ground_state": {"method": "r²SCAN", "program": "dft", "energy_above_hull_meV_per_atom": 42, "magnetic_order": "antiferromagnetic"}, "notes_on_the_results": {"notes": ["With 2% less and more volume (steps of 0.02 in ln V), and the shape and atoms relaxed, in the same magnetic order, the pressure changes by +3.81 and −3.47 GPa, which is a bulk modulus of 182 GPa. Each 1% of volume changes a by 0.27% and c by 0.45%.", "The integral of the spin density's size, which is 0.85 μB per atom, changes by −2.61% when squeezed and by +2.57% when stretched, so d ln m/d ln V is 1.29.", "The remaining notes are on the crystal's structure and ground state.", "In its magnetic order, a distortion strains the crystal by up to 0.3%, which is averaged out in the structure that is given."]}, "run_times": {"this_property": ["r²SCAN relaxation in a fixed cell, 6 runs (10 atoms, 700 k-points, spin-polarised, 1 step): 16 to 75 s each on 16 vCPUs, summing to 3.9 min."]}}